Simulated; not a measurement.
{"formula": "(C4H8O2S2)(C4H6O4)", "space_group": "P-1", "property": "effective masses", "method": {"name": "r²SCAN+rVV10 without spin–orbit coupling or phonons, as the bare bands' conductivity masses, averaged over each edge's carriers at 300 K", "program": "The DFT code and BoltzTraP2 26.3.1"}, "notes": ["A carrier's mass is the harmonic mean over directions.", "The distance to the next band is the least at one k-point, among the states within 0.1 eV of the edge.", "Coordinates of k are in the reciprocal axes of the conventional cell.", "The remaining notes are on the crystal's structure and ground state.", "In a crystal of molecules, the gap in r²SCAN+rVV10 was typically 35 to 45% narrower than by G₀W₀ in our tests."], "caution": "Some of these results are doubtful; see the notes after them.", "values": {"electron_mass_mₑ": 2.8, "electron_masses_by_direction_mₑ": {"at 14° from [10−1]": 1.9, "at 19° from [1−10]": 2.5, "at 14° from [111]": 6.6}, "electron_density_of_states_mass_mₑ": 4.0, "effective_density_of_conduction_states_at_300_K_per_cm3": 2e+20, "conduction_bottom_at": "near k = (0.37, 0.37, 0.41)", "distance_to_the_next_conduction_band_eV": 0.41, "hole_mass_mₑ": 9.8, "hole_masses_by_direction_mₑ": {"at 3° from a": 4.4, "at 3° from the normal to the ab plane": 17, "at 4° from the normal to the ac plane": 48}, "hole_density_of_states_mass_mₑ": 14, "effective_density_of_valence_states_at_300_K_per_cm3": 1.3e+21, "valence_top_at": "near k = (0.18, 0, −0.18)", "distance_to_the_next_valence_band_eV": 0.01}, "structure": {"cell": {"a": 6.04, "b": 6.573, "c": 7.646, "alpha": 91.06, "beta": 80.07, "gamma": 62.57}, "sites": [["C", "2i", 0.0346, 0.0866, 0.4554], ["C", "2i", 0.1518, 0.1837, 0.5683], ["C", "2i", 0.3428, 0.7523, 0.9585], ["C", "2i", 0.3782, 0.3379, 0.0385], ["H", "2i", 0.1374, 0.7654, 0.569], ["H", "2i", 0.1654, 1.0109, 0.3271], ["H", "2i", 0.2185, 0.8188, 0.0905], ["H", "2i", 0.2552, 0.4283, 0.167], ["H", "2i", 0.2826, 0.8868, 0.8689], ["H", "2i", 0.3387, 0.1984, 0.0018], ["H", "2i", 0.3572, 0.3346, 0.5594], ["O", "2i", 0.1218, 0.1872, 0.731], ["O", "2i", 0.2869, 0.2705, 0.4745], ["O", "2i", 0.4672, 0.4227, 0.7007], ["S", "2i", 0.2715, 0.5359, 0.8736]], "relaxed_in": "r²SCAN+rVV10", "starting_structure": "a measured one from the Crystallography Open Database"}, "ground_state": {"method": "r²SCAN+rVV10", "program": "dft", "energy_above_hull_meV_per_atom": 170, "magnetic_order": "none"}, "notes_on_the_results": {"on_the_method": {"known_error": "We have no test on crystals of molecules or on bands as narrow as its holes', whose masses depend strongly on the functional, and whose real carriers often hop as small polarons."}}, "run_times": {"this_property": ["r²SCAN+rVV10 single point with band energies, 6 runs (30 atoms, 48 k-points): from 5 s (bands at 2 k-points) to 24 s (bands at 320 k-points) on 16 vCPUs, summing to 76 s.", "BoltzTraP2, band interpolation and Boltzmann transport (30 atoms, 5 bands, 660 irreducible k-points): 10 s on 4 vCPUs (Intel Xeon).", "Together these used 21 vCPU-minutes."]}}